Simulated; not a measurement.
{"formula": "ZnSnSbAs", "space_group": "Cc", "property": "point defect", "of": {"defect": "interstitial H"}, "method": {"name": "r²SCAN+rVV10 supercell at one k-point, searched from several starting structures in PBEsol, corrected for its size, and set against HSE06's band edges", "program": "VASP 6.6.1, with our DFT code for the band edges and the permittivity, and pydefect 0.10.1 for the correction", "known_error": "Hydrogen's levels were 0.07 eV from measured ones on average in eight semiconductors; formation energies were 0.5 eV off for Schottky and Frenkel pairs, nearly all in halides, and a like calculation of neutral oxygen vacancies was 0.8 eV off."}, "notes": ["Charges from +1 to −1 were calculated, in a supercell of 48 atoms whose images lie 11.3 Å apart. There, at one mean-value k-point, away from Γ, VASP relaxed eleven defect structures with PBEsol, and then, with r²SCAN+rVV10, the best at each charge that the defect held. A relaxation stops, often at its first step in the second functional, once it is predicted to gain under 4 meV more in the first or 8 meV in the second, and that gain is counted. One that runs out of steps may have up to 50 meV left. The size correction (after Kumagai and Oba) uses a static permittivity of 14.4 to 17.0 by axis, from our DFT code's perturbation theory with r²SCAN. That functional gives this crystal a direct gap of only 0.19 eV, so the permittivity is a rough one, from a coarse k-mesh that avoids the points of high symmetry.", "H₂ is taken as no richer than at 1000 K and 1 bar, and all else is at 0 K.", "The remaining notes are on the crystal's structure and ground state.", "The ground state's two gaps alone don't show whether spin–orbit coupling has inverted the bands.", "With spin–orbit coupling a gap in r²SCAN+rVV10 is usually too narrow, unless the bands are inverted, so it needn't be nearer the real one than the gap without."], "caution": "Some of these results are doubtful; see the notes after them.", "structure": {"cell": {"a": 8.575, "b": 8.574, "c": 7.418, "beta": 125.18}, "sites": [["Zn", "4a", 0, 0.1393, 0], ["Sn", "4a", 0.025, 0.3851, 0.5], ["Sb", "4a", 0.1249, 0.1114, 0.7507], ["As", "4a", 0.1498, 0.3632, 0.2494]], "relaxed_in": "r²SCAN+rVV10", "starting_structure": "a calculated one from the Open Quantum Materials Database"}, "values": {"host_band_gap_eV": 0.51, "stable_charges": [1, -1], "further_charges_may_be_stable": true, "transition_levels": [{"charges": "+1/-1", "above_valence_band_eV": 0.43, "below_conduction_band_eV": 0.08}], "formation_energy_with_fermi_level_at_valence_band_top_eV": {"+1": 1.41, "-1": 2.27}, "formation_energy_with_fermi_level_in_mid_gap_eV": 1.66, "growth_for_these_energies": {"favours_the_defect": "most", "chemical_potentials_from_elements_at_0_K_eV": {"H": -0.71}, "in_equilibrium_with": ["H₂ gas at 1000 K and 1 bar"]}}, "ground_state": {"method": "r²SCAN+rVV10", "program": "our DFT code", "energy_above_hull_meV_per_atom": 12, "magnetic_order": "none"}, "notes_on_the_results": {"notes": ["Aligned by the mean electrostatic potential, HSE06's valence-band top lies 0.14 eV below r²SCAN+rVV10's, and its conduction-band bottom 0.20 eV above r²SCAN+rVV10's, whose gap is 0.17 eV with the supercell's settings. These values leave out spin–orbit coupling, which narrows the ground state's gap by 0.11 eV. Unless it is said below, a deep level stays put while those edges move, so its depth changes by that edge's shift.", "The level (+1/−1) takes more than one electron at once, but there the charge 0 lies 0.08 eV higher by a hydrogen-like estimate, so near that a negative U isn't shown.", "At a charge of +1, it has 1 As at 1.54 Å. At a charge of −1, it has 1 Sn at 1.78 Å.", "The level (+1/−1) lies so near the conduction-band bottom that the charge −1 may not be stable. Only its likeliest places were calculated, so a lower one may have been missed. Only the nearest neighbours are listed, so longer bonds may be left out.", "The remaining notes are on the crystal's structure and ground state.", "In r²SCAN+rVV10, a gap as narrow as this crystal's is often half the real one, or less."]}, "run_times": {"this_property": ["Our DFT code, r²SCAN single point, 2 runs (8 atoms): 11 s (45 k-points) and 29 s (180 k-points) on 4 vCPUs (AMD EPYC).", "Our DFT code, r²SCAN single point with band energies (8 atoms, 5×5×5 k-mesh, bands at 194 k-points): 17 s on 16 vCPUs (AMD EPYC).", "Our DFT code, r²SCAN single point with band energies, 2 runs (8 atoms, 5×5×5 k-mesh): 19 s (bands at 5 k-points) and 26 s (bands at 20 k-points) on 4 vCPUs (AMD EPYC).", "Our DFT code, HSE06 single point with band energies, 2 runs (8 atoms, 75 k-points): 2.2 min (bands at 3 k-points) and 3.0 min (bands at 5 k-points) on 16 vCPUs (AMD EPYC).", "Our DFT code, r²SCAN single point with band energies (8 atoms, 75 k-points, bands at 4 k-points): 13 s on 4 vCPUs (AMD EPYC).", "Our DFT code, r²SCAN DFPT permittivity and Born charges with their ground state (8 atoms, 36 k-points): 1.9 min on 16 vCPUs (AMD EPYC).", "Our DFT code, r²SCAN DFPT Γ-point phonons with their ground state (8 atoms, 36 k-points): 28 s on 16 vCPUs (AMD EPYC).", "pydefect, finite-size charge corrections, 11 runs: 2 s each on 4 vCPUs (AMD EPYC), summing to 22 s.", "Its runs, timed or not, include those on the perfect crystal, and any on an element, but not those behind its hull of competing phases."]}}